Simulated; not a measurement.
{"fragment": "cyclo[CCCH2CH2CH(O)CCH2CH]", "formula": "C8H8O", "face": "Ir(100)", "about": "Part of a network of reactions for the thermal atomic layer deposition of Ir on itself. The slab was cut from the crystal at rev-vdW-DF2's lattice (a = 3.859 Å), and is 7.7 Å thick, with its lowest 60% of atoms held. In rev-vdW-DF2 its surface energy is 22% above that of the lowest face that was tried, (111). In rev-vdW-DF2's tests of this slab with Cl, CO and an adatom, a finer k-mesh than the energies' moved an energy of adsorption by up to 0.009 eV (0.5%), a wider cell (where the site was the same) by 0.02 eV (0.9%), and more held layers by 0.06 eV (3.3%), where the percentages are of those energies' mean size. This face is as it was cut. A real clean Ir(100) takes on a denser, nearly hexagonal top layer, which many adsorbates undo, and which wasn't calculated.", "method": "Plane-wave PAW DFT. rev-vdW-DF2 made the structures and vibrations, from starts that learned potentials proposed, and r²SCAN+rVV10, optB88-vdW and RPBE are single points on those structures. optB88-vdW is close kin to rev-vdW-DF2, so their agreement shows little, and RPBE has no dispersion, so it binds large fragments too weakly. A star marks what is adsorbed. Each fragment is alone in its cell on a clean face, where a film that grows is crowded and rough. Energies are electronic, with no zero-point energy unless they say so. The slab is Ir80, with its lowest 48 atoms held, in a cell of 1.19 nm² by 25 Å, with a dipole correction. Its k-mesh is 2×2 shifted for structures and 3×3 shifted for energies, which are extrapolated from a Gaussian smearing of 0.2 eV. Each energy had a search for lower electronic states. rev-vdW-DF2's also tested for a magnet, and the other methods have spin only where it found one. Free molecules and solids were relaxed in rev-vdW-DF2 too, in cells and meshes of their own, and each method has one cutoff for them and the slab. Atoms count as bonded within 1.22 times the sum of their covalent radii plus 0.1 Å, and hollows of different stacking aren't told apart. Wavenumbers are with the slab held still, so by the reduced mass the stretch of a bond to one of its atoms is too low, by up to about half where that atom is much the lighter.", "search": "The learned potential PET-MAD relaxed 112 starts, which were made by docking it at random sites. It then tried 96 changes to the lowest. Another learned potential relaxed 144 more starts. DFT relaxed 2 of the proposed structures.", "known_errors": ["Against 9 binding energies of H, O and small molecules on Ru, Rh and Ir, derived from measurements, the mean absolute error was 0.33 eV (29% of the mean size) in rev-vdW-DF2, 0.49 (43%) in r²SCAN+rVV10, 0.33 (29%) in optB88-vdW and 0.29 (25%) in RPBE. In rev-vdW-DF2, all of them were too strong. RPBE's error is mostly that of NH₃ and two alkanes, which it binds too weakly or not at all. In rev-vdW-DF2, 7 differences between them of over 0.2 eV (0.61 on average) were 25% off, and 100% had the right sign. So rev-vdW-DF2 missed our pass mark (0.2 eV and 25%, with differences under 50% off and 85% right in sign). Trends between faces are barely tested. No measured case had a halogen, a precursor or a large ligand, or was on Mo or a compound.", "A random 75 early fragments were searched again, about three times as hard and from another seed. In rev-vdW-DF2 that found a state over 0.1 eV lower (3% of a mean formation energy) in 6 of them, by at most 0.8 eV. The larger ones among them had had about 50 to 65 starts on PET-MAD, where later ones have 112."], "first_starts_that_became_something_else_on_PET-MAD": {"cyclo[C(O)CCH2CHCCCH2CH2]* + H*": 19, "[O][CH]1[CH2][CH2][C]2[C][CH][CH2][C]21*": 5, "cyclo[CCCCH2CCH(O)CH2CH2]* + H*": 4, "cyclo[C(O)CH2CHCCCH2CH2CH]*": 4, "others": 17}, "formation_energy_eV": {"reaction": "H2O(g) + 8 CH4(g) → cyclo[CCCH2CH2CH(O)CCH2CH]* + 13 H2(g)", "rev-vdW-DF2": 6.46, "r²SCAN+rVV10": 7.12, "optB88-vdW": 6.6, "RPBE": 9.97, "range": "3.51 eV, 47% of their mean size (0.66 eV without RPBE)", "signs": "agree"}, "in_rev-vdW-DF2": {"bonded": "O to 2 Ir; C to 2 Ir (×3); C to 1 Ir", "bonds_to_the_slab_Å": {"O1–Ir(s)": [2.11, 2.12], "C4–Ir(s)": [2.08, 2.11], "C8–Ir(s)": [2.13], "C10–Ir(s)": [2.17, 2.18], "C11–Ir(s)": [2.04, 2.14]}, "own_bonds_Å": {"O1–C2": 1.46, "C2–C4": 1.53, "C4–C5": 1.56, "C5–C8": 1.54, "C8–C10": 1.46, "C10–C11": 1.45, "C11–C12": 1.52, "C2–C15": 1.57, "C12–C15": 1.55}, "bader_charge_e": -0.93, "bader_charges_e": {"O1": -0.92, "C2": 0.45, "C4": -0.23, "C5": 0.03, "C8": -0.08, "C10": -0.23, "C11": -0.21, "C12": 0.05, "C15": 0.02}, "work_function_eV": {"clean": 5.81, "with_it": 4.72}, "d_band_centre_of_the_bonded_atoms_when_clean_eV": -2.02, "largest_move_of_a_slab_atom_Å": 0.17, "wavenumbers_cm-1": "148 162 193 228 272 305 347 354 374 392 441 477 503 515 577 583 641 704 771 811 820 852 858 889 918 969 989 1017 1032 1070 1144 1166 1187 1207 1229 1239 1251 1295 1300 1317 1387 1406 1429 2880 2890 2909 2915 2930 2965 2978 3039", "structure_Å": "O1 0.00 0.00 1.60; C2 0.21 1.18 2.43; H3 -0.56 1.12 3.21; C4 0.04 2.49 1.66; C5 0.22 3.75 2.56; H6 -0.74 4.30 2.59; H7 0.42 3.44 3.60; C8 1.30 4.76 2.12; H9 1.32 5.70 2.69; C10 2.53 4.26 1.51; C11 2.80 2.83 1.56; C12 2.70 2.12 2.90; H13 2.57 2.89 3.68; H14 3.68 1.65 3.11; C15 1.64 1.01 3.06; H16 2.04 0.08 2.62; H17 1.52 0.80 4.14; Ir(s) 1.38 -0.28 0.04; Ir(s) -1.47 -0.25 0.09; Ir(s) 1.34 2.44 0.04; Ir(s) -1.36 2.49 0.08; Ir(s) 1.24 5.22 0.04; Ir(s) 3.97 5.14 0.14; Ir(s) 4.08 2.40 0.03"}, "run_times": ["a search for a fragment's poses with the learned potential PET-MAD (97 atoms): 1,009 s on 16 vCPUs (Intel Xeon).", "relaxations with a learned potential, and not DFT (97 atoms): 23 s on one shared H100.", "rev-vdW-DF2 relaxation of a slab, 3 runs (80 to 97 atoms): 58 to 264 s each on 16 vCPUs (AMD EPYC, Intel Xeon).", "rev-vdW-DF2 single point on a slab, with a search for lower electronic states, 3 runs (80 to 97 atoms): 29 to 641 s each on 16 vCPUs (AMD EPYC).", "r²SCAN+rVV10 single point on a slab, with a search for lower electronic states, 2 runs (80 to 97 atoms): 193 to 242 s each on 16 vCPUs (AMD EPYC).", "optB88-vdW single point on a slab, with a search for lower electronic states, 2 runs (80 to 97 atoms): 49 to 74 s each on 16 vCPUs (AMD EPYC).", "RPBE single point on a slab, with a search for lower electronic states, 2 runs (80 to 97 atoms): 56 to 138 s each on 16 vCPUs (AMD EPYC, Intel Xeon).", "rev-vdW-DF2 force constants of an adsorbate by finite differences in the DFT code, 3 runs (97 atoms): 660 to 2,571 s each on 16 vCPUs (AMD EPYC, Intel Xeon)."]}